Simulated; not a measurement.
{"material": "amorphous Ti₆₄B₃₀W₆", "nominal_atomic_percent": {"B": 30.0, "Ti": 64.0, "W": 6.0}, "how_its_cells_were_made": "The learned potential PET-MAD-S 1.6 cooled 6 melts of about 100 atoms (starting temperature 2900 to 3200 K) at 79 to 88 K/ps, with its pressure corrected to DFT's, to 45% of their starting temperature, and then to 300 K in a few ps. VASP, in r²SCAN at one k-point, without spin, then relaxed each glass's atoms and volume at 0 K. So fast a quench leaves more disorder than a real glass has, and the composition may really crystallise or unmix.", "cell": "Number 2 of 6. One cell's values scatter about the glass's.", "atoms_in_the_cell": {"B": 30, "Ti": 64, "W": 6}, "structure": {"method": "A learned potential's quench, relaxed in r²SCAN by VASP.", "cubic_cell_side_angstrom": 11.05, "positions_angstrom": {"B": [[6.02, 7.9, 9.98], [3.58, 2.9, 9.26], [10.73, 3.81, 4.28], [8.08, 6.98, 6.19], [2.15, 8.07, 9.54], [7.88, 1.16, 5.4], [1.49, 7.76, 5.04], [4.72, 4.09, 6.19], [9.63, 8.79, 10.96], [0.53, 8.0, 3.38], [5.47, 8.31, 3.83], [10.02, 8.96, 3.34], [4.28, 3.23, 1.64], [9.38, 6.2, 9.43], [4.3, 0.02, 6.65], [3.19, 2.48, 2.79], [1.33, 9.1, 6.29], [5.13, 4.67, 1.68], [9.76, 3.79, 5.66], [10.08, 4.52, 2.66], [2.07, 6.3, 9.57], [5.99, 0.54, 10.93], [9.63, 5.53, 0.02], [4.43, 6.2, 1.57], [6.58, 9.56, 3.05], [7.75, 8.7, 6.33], [1.09, 7.17, 1.87], [0.63, 3.02, 10.86], [4.96, 5.62, 7.09], [6.31, 10.38, 1.33]], "Ti": [[9.43, 5.43, 7.3], [5.75, 5.79, 10.79], [2.52, 10.29, 0.06], [10.74, 10.6, 7.15], [2.98, 7.38, 0.47], [2.67, 2.21, 0.44], [0.7, 5.1, 0.96], [5.58, 5.95, 3.56], [3.06, 7.67, 3.15], [6.0, 7.99, 1.5], [0.36, 9.32, 1.47], [8.57, 2.87, 3.72], [10.43, 1.55, 5.17], [5.69, 7.5, 6.01], [3.46, 9.15, 5.44], [5.57, 3.9, 8.37], [6.69, 0.78, 3.35], [3.91, 0.82, 4.49], [2.96, 9.7, 8.14], [8.1, 10.9, 7.32], [0.43, 3.0, 7.11], [7.02, 6.62, 8.32], [2.98, 4.84, 2.59], [9.49, 10.87, 10.1], [4.56, 0.79, 9.01], [2.02, 0.47, 2.56], [0.55, 9.72, 9.49], [0.78, 10.02, 4.38], [5.1, 3.25, 3.92], [5.97, 1.68, 6.42], [9.29, 8.36, 8.42], [2.2, 3.22, 4.75], [7.96, 1.04, 0.92], [8.39, 2.73, 7.03], [4.15, 7.15, 8.66], [6.82, 4.93, 5.92], [6.77, 3.14, 1.68], [2.84, 4.78, 7.89], [7.3, 1.56, 9.36], [1.65, 1.64, 9.04], [0.79, 5.76, 3.69], [10.08, 0.57, 2.67], [8.03, 4.32, 9.89], [8.82, 10.32, 4.67], [7.32, 9.76, 10.28], [7.72, 7.84, 3.97], [1.93, 0.41, 6.37], [4.7, 9.62, 10.69], [0.56, 5.33, 5.94], [9.1, 5.55, 4.47], [7.89, 5.32, 1.81], [5.79, 9.44, 7.94], [5.36, 2.88, 10.7], [1.18, 7.32, 7.64], [0.13, 4.72, 9.34], [6.1, 10.11, 5.26], [3.19, 4.66, 10.77], [0.4, 0.88, 0.43], [0.67, 2.89, 2.44], [10.19, 7.86, 5.47], [3.48, 2.33, 6.97], [3.3, 5.9, 5.4], [9.84, 7.01, 2.07], [10.01, 2.13, 9.12]], "W": [[8.5, 9.59, 1.73], [4.31, 9.87, 2.65], [9.65, 3.26, 0.72], [0.18, 7.22, 10.59], [8.09, 7.17, 10.9], [4.75, 1.1, 1.65]]}}, "density": {"method": "The volume that VASP's r²SCAN gave after the learned potential's quench.", "known_error": "Against 31 measured amorphous metals it was 3% high on average, and its root-mean-square error in a change was 9%.", "g_per_cm3": 5.53}, "resistivity": {"method": "Calculated by the Kubo–Greenwood formula, in r²SCAN without spin, by our plane-wave PAW DFT code, at 500 eV on a shifted 3×3×3 mesh. The formula's delta function is broadened to a half-width of 0.1 eV at 1/e of its height. The conductivity is averaged over the axes. The structure is VASP's relaxed one, with no thermal motion, so the temperature enters only by the Fermi function. Spin–orbit coupling, localisation beyond the cell, and a real sample's impurities, voids and surfaces are left out.", "known_error": "It narrowly missed our bar on 93 measured amorphous metals with under 40% of Mn, Fe and Co. It was about 10% low on average, and the root-mean-square error of the logarithm was 26% (32% among films), against 53% for one constant. By a split made afterwards, the 71 that are based on transition metals give 21% against 28%, with 83% of clearly different pairs in the right order, where our bar is 85%. All ten that measure over 300 µΩ cm came out at 0.4 to 0.7 of that. Only one of the 93 held nitrogen, and none was a boride or phosphide of an early transition metal.", "at_300_k_microohm_cm": 213.0, "at_other_broadenings_microohm_cm": {"0.05 eV": 216.0, "0.2 eV": 209.0, "0.4 eV": 192.0}, "notes_on_the_results": {"cautions": ["The ten checked alloys that were calculated at over 200 µΩ cm came out at 0.5 to 1.4 of their measured values, and mostly too low."]}}, "density_of_states": {"method": "Our sums over the same levels, in r²SCAN without spin, by our plane-wave PAW DFT code, each broadened by exp(−x²/s²) with s = 0.15 eV, and counting both spins.", "known_error": "It wasn't checked against measurements. A measured Sommerfeld coefficient is larger than the bare one, by the electrons' coupling to vibrations and spins.", "at_the_fermi_level_per_ev_and_atom": 0.77}, "run_times": ["r²SCAN ground state and Kubo–Greenwood sums in our DFT code (100 atoms): 174 s on 16 vCPUs (AMD EPYC)."]}